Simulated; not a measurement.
{"material": "amorphous SiO₂/largely crystalline HfO₂ with an oxide layer of 75% Ga and 25% W", "family": "dipole layers between amorphous silica and largely crystalline hafnia", "design": {"dopant": "W", "codopant": "Ga", "share": 75}, "added_cations_1e14_per_cm2": {"Ga": 5.44, "W": 1.81}, "method": "Learned potentials made this structure. NEP89 quenched the two films, and PET-MAD relaxed them, and then, with every mass set to 25 u, melted the middle of the stack at 5000 K, held it at 3200 K for 4.5 ps, cooled it to 1400 K in 9 ps and then to 100 K, and relaxed it. r²SCAN at 500 eV (PAW, Γ point, dipole correction) then relaxed it for up to 12 steps, towards 0.12 eV/Å. Atoms tagged 0 stayed where the potentials put them, and those tagged 2 moved as one body. The undoped stacks' and crystalline oxides' values were calculated beforehand in the DFT code, with the same PAW files. A threshold shift is the vacuum step of a blank, which is the same stack with a layer of HfO₂, less this stack's.", "check_against_measurements": "This method missed its check: for six elements, differences between mean shifts were 0.32 V off, where 0.25 was allowed and predicting no change gives 0.44. That supports a large change's direction, and not its size. The other quantities are unchecked. No measured shift was compared for Ga. No measured shift was compared for W.", "limits": "There is no silicon channel, gate metal or fixed charge, and the layer was put at the interface by hand. The potentials have no explicit long-range electrostatics. PET-MAD's energies favour large dipoles more than r²SCAN's do, so it probably exaggerates differences between layers. The slab's free faces can set its gap. The melt's height is fixed by an assumed volume for each oxide, which the added thickness mostly repeats.", "note": "This is one small glass. Its step scatters from glass to glass by 0.6 to 1.2 V, depending on the layer, so only the mean of many is a prediction. A state's shares are as the DFT code divides it among the atoms, and another division would give other shares.", "zero_of_the_shifts": "The blank only adds HfO₂ to HfO₂, which should shift nothing, yet its vacuum step lies 0.26 ± 0.05 V from that of the stack with no layer, for an unknown cause. So the zero of these shifts is unsure by about that much, and those from the blank were mostly more negative than the measured ones.", "threshold_shift_of_all_cells_V": {"mean": 0.185, "standard_error": 0.071, "cells": 127, "mean_from_the_stack_with_no_layer": 0.453}, "r2SCAN": {"vacuum_step_hafnia_less_silica_eV": -0.922, "slab_gap_eV": 3.527, "highest_filled_state_shares": {"O": 0.95, "Si": 0.0, "Hf": 0.05, "Ga": 0.0, "W": 0.0}, "lowest_empty_state_shares": {"O": 0.44, "Si": 0.01, "Hf": 0.05, "Ga": 0.06, "W": 0.44}, "threshold_shift_V": -0.67, "largest_force_left_eV_per_angstrom": 0.1, "dopants": {"Ga": {"effective_coordination_number": 4.25, "oxygen_bond_angstrom": 1.883, "share_of_its_oxygens_on_Si": 0.42, "share_of_its_oxygens_on_Hf": 0.54}, "W": {"effective_coordination_number": 4.01, "oxygen_bond_angstrom": 1.789, "share_of_its_oxygens_on_Si": 0.0, "share_of_its_oxygens_on_Hf": 0.62}}, "Si_O_Si_bridges": 42, "oxygens_on_one_Si": 12, "O_O_bonds": 0}, "structure_from_the_learned_potentials": {"cell_angstrom": [10.5, 10.5, 29.0], "elements": "O O O Si O Si O Si O O O Si Si O Si O Si O O Si O O O Si Si O O O Si Si O Si O Si O Si O Si O Si O O Si O Si O O O O Si O O O O O O O O O O Si O Si O Si O O O O O Si O O O O O Hf O Hf Hf Hf Hf O O O O Hf O O Hf O O Hf O O Hf O O Hf O O O Hf O O O O Hf O Hf Hf O O O Hf O Hf O Hf O Hf O O Hf O O O O O O O O O O Hf Hf O Hf O Hf O O Hf O O O O Ga W O Ga W O O O O O O O O Ga Ga O Ga O O Ga", "tags": "00010110010111000001011011011100011010101001101101001010110000110101000111112111221121212222221222112111212122122211121211122221211211212212211211111111111111111111111", "positions_angstrom": [[5.747, 2.725, 7.535], [1.735, 3.892, 5.567], [0.318, 4.396, 7.713], [6.23, 3.112, 8.998], [6.294, 5.914, 7.395], [2.364, 2.728, 15.078], [1.91, 4.071, 9.765], [0.259, 4.372, 6.086], [9.318, 0.576, 5.305], [9.331, 4.778, 12.767], [5.131, 6.697, 5.3], [9.579, 8.638, 11.125], [0.765, 4.992, 9.141], [2.318, 0.31, 11.927], [8.843, 1.992, 5.965], [10.344, 5.91, 5.683], [7.461, 5.685, 8.497], [9.013, 8.357, 5.945], [1.593, 8.544, 7.669], [6.524, 8.818, 11.027], [6.5, 4.325, 5.344], [5.58, 8.899, 9.714], [9.664, 10.059, 11.987], [5.953, 2.95, 5.946], [1.506, 8.067, 9.192], [4.19, 5.86, 11.173], [3.918, 0.04, 8.532], [10.038, 5.169, 10.242], [10.215, 5.686, 11.785], [4.203, 8.952, 8.897], [9.634, 3.344, 5.475], [9.035, 6.769, 6.147], [1.346, 0.962, 8.337], [1.886, 1.786, 12.406], [5.605, 2.11, 12.552], [6.416, 5.857, 5.766], [0.256, 8.701, 10.003], [2.049, 9.017, 6.186], [6.502, 1.857, 9.971], [10.226, 0.905, 8.368], [6.733, 6.231, 9.87], [4.352, 7.884, 7.638], [3.193, 3.701, 6.295], [1.383, 6.481, 9.071], [5.635, 5.281, 10.648], [0.735, 9.336, 5.329], [2.945, 8.474, 9.84], [1.96, 2.304, 16.577], [9.304, 1.963, 7.534], [6.59, 1.405, 11.532], [8.743, 6.346, 7.72], [9.842, 10.011, 7.641], [4.287, 2.494, 18.553], [4.4, 3.028, 5.382], [8.072, 8.545, 10.554], [3.531, 5.275, 6.776], [5.115, 4.066, 9.692], [2.906, 3.028, 12.148], [7.236, 1.981, 5.63], [2.794, 10.474, 6.294], [9.833, 9.723, 6.041], [7.792, 6.409, 5.192], [9.623, 1.112, 11.464], [8.194, 1.933, 11.975], [3.943, 6.858, 6.402], [9.64, 1.04, 9.863], [7.516, 4.09, 8.814], [9.861, 7.276, 11.971], [2.828, 7.73, 5.589], [3.059, 2.506, 7.417], [2.815, 0.906, 7.647], [6.578, 10.322, 11.662], [2.362, 8.226, 20.117], [4.036, 0.231, 16.943], [8.411, 0.966, 17.958], [0.327, 2.052, 11.965], [0.527, 5.578, 23.378], [5.622, 5.006, 16.566], [7.378, 8.809, 19.291], [0.778, 5.075, 20.027], [2.278, 8.243, 22.273], [7.526, 5.579, 23.378], [1.714, 4.141, 14.738], [2.997, 7.605, 13.271], [7.527, 6.831, 21.794], [5.966, 3.178, 20.234], [9.276, 8.242, 22.276], [2.827, 5.702, 19.473], [7.524, 4.107, 21.99], [5.773, 2.991, 22.28], [0.525, 9.357, 21.99], [9.274, 4.431, 23.805], [7.527, 0.326, 23.384], [7.524, 1.58, 21.802], [2.974, 6.227, 16.045], [0.526, 0.326, 23.384], [5.781, 9.679, 23.806], [2.276, 4.429, 23.808], [5.122, 0.847, 15.468], [2.069, 3.398, 20.118], [7.529, 9.36, 21.987], [6.267, 2.114, 16.67], [6.413, 1.89, 18.678], [1.384, 0.322, 18.939], [5.771, 1.623, 23.757], [9.3, 8.71, 20.109], [2.274, 6.871, 23.746], [7.429, 4.918, 19.89], [5.776, 6.874, 23.748], [4.025, 5.579, 23.376], [7.428, 3.925, 16.243], [4.022, 4.106, 21.988], [9.274, 9.678, 23.808], [9.278, 1.621, 23.757], [1.891, 6.047, 14.291], [0.069, 5.872, 18.448], [2.847, 9.618, 13.471], [2.273, 1.619, 23.759], [9.185, 6.9, 17.436], [5.773, 4.433, 23.802], [2.787, 1.293, 17.989], [5.391, 5.543, 19.713], [6.37, 4.642, 11.945], [2.274, 2.988, 22.283], [0.526, 6.83, 21.793], [4.026, 6.831, 21.793], [2.278, 9.677, 23.804], [9.844, 10.157, 15.653], [9.278, 6.872, 23.75], [9.357, 4.304, 20.297], [5.324, 7.409, 14.913], [0.526, 1.579, 21.801], [6.403, 0.053, 19.228], [6.793, 3.716, 14.286], [9.274, 2.991, 22.282], [4.021, 4.079, 19.798], [4.023, 1.58, 21.801], [5.779, 8.243, 22.274], [5.678, 8.14, 20.182], [4.028, 0.326, 23.384], [4.03, 9.359, 21.99], [8.5, 5.547, 16.19], [0.716, 9.092, 19.447], [0.526, 4.106, 21.991], [7.872, 6.6, 18.928], [8.068, 8.657, 17.432], [0.443, 7.112, 15.081], [2.719, 4.631, 11.266], [4.702, 6.533, 16.322], [2.057, 9.567, 15.208], [5.013, 3.603, 13.509], [8.47, 0.64, 16.217], [0.341, 8.385, 17.622], [4.127, 5.216, 13.712], [5.975, 7.774, 12.113], [8.76, 2.308, 15.613], [7.536, 3.694, 18.288], [4.566, 10.241, 13.949], [7.002, 10.49, 15.383], [1.31, 5.548, 12.255], [7.828, 3.853, 12.775], [4.139, 7.116, 19.736], [4.666, 7.508, 17.801], [0.621, 8.781, 15.851], [4.044, 2.615, 14.9], [1.834, 1.587, 14.042], [4.706, 6.864, 13.019]]}, "structure_after_r2SCAN": {"cell_angstrom": [10.5, 10.5, 29.0], "elements": "O O O Si O Si O Si O O O Si Si O Si O Si O O Si O O O Si Si O O O Si Si O Si O Si O Si O Si O Si O O Si O Si O O O O Si O O O O O O O O O O Si O Si O Si O O O O O Si O O O O O Hf O Hf Hf Hf Hf O O O O Hf O O Hf O O Hf O O Hf O O Hf O O O Hf O O O O Hf O Hf Hf O O O Hf O Hf O Hf O Hf O O Hf O O O O O O O O O O Hf Hf O Hf O Hf O O Hf O O O O Ga W O Ga W O O O O O O O O Ga Ga O Ga O O Ga", "tags": "00010110010111000001011011011100011010101001101101001010110000110101000111112111221121212222221222112111212122122211121211122221211211212212211211111111111111111111111", "positions_angstrom": [[5.747, 2.725, 7.535], [1.735, 3.892, 5.567], [0.318, 4.396, 7.713], [6.258, 3.085, 8.999], [6.294, 5.914, 7.395], [2.719, 2.604, 15.251], [2.013, 4.057, 9.752], [0.259, 4.372, 6.086], [9.318, 0.576, 5.305], [9.51, 4.752, 12.794], [5.131, 6.697, 5.3], [9.673, 8.589, 11.135], [0.857, 4.973, 9.136], [2.487, 0.281, 12.036], [8.843, 1.992, 5.965], [10.344, 5.91, 5.683], [7.461, 5.685, 8.497], [9.013, 8.357, 5.945], [1.593, 8.544, 7.669], [6.638, 8.784, 10.975], [6.5, 4.325, 5.344], [5.648, 8.906, 9.687], [9.746, 10.012, 11.975], [5.953, 2.95, 5.946], [1.575, 8.035, 9.18], [4.307, 5.781, 11.264], [3.918, 0.04, 8.532], [10.192, 5.185, 10.29], [10.4, 5.679, 11.846], [4.251, 8.957, 8.894], [9.634, 3.344, 5.475], [9.035, 6.769, 6.147], [1.346, 0.962, 8.337], [2.022, 1.739, 12.544], [5.739, 2.057, 12.524], [6.416, 5.857, 5.766], [0.33, 8.652, 9.998], [2.049, 9.017, 6.186], [6.595, 1.821, 9.935], [10.226, 0.905, 8.368], [6.743, 6.224, 9.863], [4.352, 7.884, 7.638], [3.193, 3.701, 6.295], [1.492, 6.451, 9.01], [5.727, 5.218, 10.685], [0.735, 9.336, 5.329], [3.006, 8.454, 9.839], [2.463, 2.172, 16.784], [9.304, 1.963, 7.534], [6.723, 1.371, 11.494], [8.743, 6.346, 7.72], [9.842, 10.011, 7.641], [5.225, 2.07, 18.48], [4.4, 3.028, 5.382], [8.183, 8.469, 10.519], [3.531, 5.275, 6.776], [5.157, 4.011, 9.741], [2.988, 2.995, 12.196], [7.236, 1.981, 5.63], [2.794, 10.474, 6.294], [9.833, 9.723, 6.041], [7.792, 6.409, 5.192], [9.752, 1.069, 11.489], [8.32, 1.905, 11.941], [3.943, 6.858, 6.402], [9.727, 1.051, 9.886], [7.516, 4.09, 8.814], [10.016, 7.265, 12.017], [2.828, 7.73, 5.589], [3.059, 2.506, 7.417], [2.815, 0.906, 7.647], [6.739, 10.289, 11.593], [3.361, 7.681, 20.071], [4.514, 0.106, 16.918], [9.087, 0.682, 17.573], [0.451, 1.952, 12.081], [1.535, 4.969, 23.326], [6.123, 4.752, 16.501], [8.346, 8.312, 19.281], [1.722, 4.561, 19.941], [3.286, 7.634, 22.222], [8.534, 4.97, 23.326], [2.114, 4.056, 14.955], [3.287, 7.48, 13.358], [8.536, 6.222, 21.743], [6.946, 2.628, 20.195], [10.284, 7.633, 22.225], [3.761, 5.142, 19.506], [8.533, 3.498, 21.939], [6.782, 2.382, 22.228], [1.534, 8.748, 21.939], [10.283, 3.822, 23.754], [8.536, -0.282, 23.332], [8.532, 0.971, 21.751], [3.442, 6.161, 16.099], [1.535, -0.283, 23.333], [6.789, 9.07, 23.754], [3.285, 3.82, 23.756], [5.535, 0.686, 15.421], [3.054, 2.736, 19.907], [8.537, 8.751, 21.935], [6.977, 1.754, 16.516], [7.264, 1.42, 18.563], [2.285, -0.142, 19.061], [6.78, 1.014, 23.705], [10.283, 8.196, 20.088], [3.283, 6.262, 23.694], [8.421, 4.418, 19.828], [6.784, 6.265, 23.696], [5.033, 4.97, 23.324], [7.957, 3.703, 16.165], [5.031, 3.496, 21.936], [10.282, 9.069, 23.757], [10.286, 1.012, 23.705], [2.254, 5.916, 14.401], [1.062, 5.564, 18.475], [3.158, 9.51, 13.446], [3.282, 1.01, 23.707], [10.112, 6.468, 17.337], [6.782, 3.824, 23.75], [3.398, 1.187, 18.19], [6.366, 5.045, 19.609], [6.573, 4.593, 11.916], [3.282, 2.379, 22.231], [1.534, 6.221, 21.741], [5.035, 6.222, 21.741], [3.287, 9.068, 23.752], [10.187, 9.928, 15.331], [10.287, 6.263, 23.698], [10.347, 3.694, 20.164], [5.808, 7.219, 14.885], [1.534, 0.97, 21.749], [7.441, -0.406, 19.165], [7.079, 3.602, 14.259], [10.282, 2.382, 22.23], [5.042, 3.584, 19.774], [5.032, 0.971, 21.749], [6.787, 7.634, 22.222], [6.654, 7.61, 20.13], [5.037, -0.283, 23.332], [5.039, 8.75, 21.938], [9.21, 5.152, 16.166], [1.687, 8.575, 19.438], [1.534, 3.497, 21.939], [8.908, 6.08, 18.948], [8.92, 8.097, 17.416], [0.796, 6.925, 15.276], [2.829, 4.562, 11.278], [5.21, 6.295, 16.282], [2.385, 9.502, 15.161], [5.289, 3.506, 13.601], [8.875, 0.54, 15.826], [1.123, 8.136, 17.599], [4.451, 5.125, 13.822], [6.1, 7.757, 12.071], [9.222, 2.196, 15.198], [8.29, 3.288, 18.147], [4.877, 10.112, 13.92], [7.398, 10.254, 15.115], [1.488, 5.52, 12.336], [8.04, 3.79, 12.725], [5.076, 6.619, 19.706], [5.371, 7.172, 17.804], [0.982, 8.709, 15.878], [4.385, 2.465, 14.966], [2.041, 1.584, 14.179], [4.997, 6.772, 13.092]]}, "run_times": ["melt and quench of 2 cells with the learned potential PET-MAD, 64 runs (167 atoms): 2,090 to 6,713 s each on 4 vCPUs (AMD EPYC, Intel Xeon).", "r²SCAN relaxation, 127 runs (167 atoms): 114 to 1,337 s each on 16 vCPUs (AMD EPYC, Intel Xeon).", "HSE06 single point, 4 runs (167 atoms): 432 to 1,443 s each on 16 vCPUs (AMD EPYC, Intel Xeon)."]}